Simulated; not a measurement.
{"formula": "Y5Rh4Ir", "space_group": "P4/mmm", "property": "surface energy and work function", "of": {"face": "(1 0 0)", "terminations": ["5 Y, with Rh4Ir at 1.71 Å beneath it as cut", "Rh4Ir, with 5 Y at 1.71 Å beneath it as cut"]}, "method": {"name": "r²SCAN on a slab", "program": "dft", "known_error": "In our r²SCAN tests on four faces of Fe and Ni, work functions were 0.25 to 1.0 eV too low, and Fe's mean surface energy matched measurement; other magnets' are untested."}, "notes": ["The slab was started in the crystal's magnetic order, and no other was tried at the face.", "The surface stress is rough: in our test on one face of a metal, it went from 0.8 to 1.9 N/m with the mesh and the thickness.", "The slab's two sides differ, so its energy and stress are their means, and any pair of numbers is in the order of the terminations.", "The slab is bare and stoichiometric. A learned potential (PET-OMat) chose its cut and starting positions, from which r²SCAN relaxed it, with its middle held. A reconstruction may have been missed, and no other thickness was tried.", "The values leave out spin–orbit coupling."], "caution": "The crystal's structure or ground state is in some doubt; see the notes after the results.", "structure": {"cell": {"a": 3.422, "c": 17.025}, "sites": [["Y", "1a", 0, 0, 0], ["Y", "2g", 0, 0, 0.1999], ["Y", "2g", 0, 0, 0.4004], ["Rh", "2h", 0.5, 0.5, 0.0999], ["Rh", "2h", 0.5, 0.5, 0.2989], ["Ir", "1d", 0.5, 0.5, 0.5]], "relaxed_in": "r²SCAN", "starting_structure": "a calculated one from the Alexandria database", "slab": {"atoms": 40, "thickness_A": 13.7, "surface_cell": {"a": 3.42, "b": 17.02, "gamma": 90.0}}}, "values": {"mean_surface_energy_J_per_m2": 2.06, "work_function_eV": [3.53, 4.19], "mean_tensile_surface_stress_averaged_over_directions_N_per_m": -0.4, "outer_atoms_move_out_from_slab_middle_A": [{"Y": -0.06}, {"Rh": -0.38, "Ir": -0.42}]}, "ground_state": {"method": "r²SCAN", "program": "dft", "energy_above_hull_meV_per_atom": 7, "magnetic_order": "ferromagnetic", "kind_of_order_is_decided_in_this_method": false}, "notes_on_the_results": {"notes": ["The cut breaks 27.5 Y–Rh (2.95 to 2.97 Å), 8.6 Y–Y (3.42 Å), 6.9 Rh–Rh (3.42 Å), 6.9 Y–Ir (2.95 Å) and 1.7 Ir–Ir (3.42 Å) bonds per nm², for the two new faces together.", "The remaining notes are on the crystal's structure and ground state.", "The magnetic order is undecided, since the lowest states are too close to rank with confidence. DFT often gives a metal weak moments that the real one lacks, so this one's may not be real."]}, "run_times": {"this_property": ["The learned potential PET-OMat, first guess at the structure, which DFT may not use (10 atoms): 16 s on 4 vCPUs (Intel Xeon).", "The learned potential PET-OMat, screening and relaxations of candidate slabs, 3 runs (at most 96 atoms): from 23 s (1 face) to 1.9 min (15 faces) on 16 vCPUs (Intel Xeon), summing to 3.0 min.", "r²SCAN relaxation in a fixed cell, 7 runs (spin-polarised, cell with vacuum): from 24 s (10 atoms, 121 k-points, 3 steps) to 6.4 min (40 atoms, 33 k-points, 5 steps) on 16 vCPUs (Intel Xeon), summing to 13 min.", "r²SCAN single point, 12 runs: from 28 s (10 atoms, 1,024 k-points, spin-polarised) to 5.7 min (40 atoms, 64 k-points, spin-polarised, cell with vacuum) on 16 vCPUs (Intel Xeon), summing to 19 min.", "Together these used 9.2 vCPU-hours.", "These runs were for 6 cuts of its faces together."]}}